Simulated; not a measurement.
{"formula": "HfTi6In5", "space_group": "Immm", "property": "Bader charges", "method": {"name": "r²SCAN, with Bader's analysis of the density", "program": "our DFT code", "known_error": "In our tests on over 100 crystals, our DFT code's and VASP's mean charges of an element differed by 0.01 e in the median, and by about 0.3 e at most, in perchlorates, where our DFT code's match a calculation with all the electrons."}, "notes": ["Sites are numbered by element in the order of the structure's list, and are given only where an element's atoms differ by 0.05 e or more.", "A Bader charge is not an oxidation state: in a salt it's usually smaller, and in an alloy it also counts how the atoms share the space.", "Our own script averages the atoms' charges, and gives any maximum of the density on a bond between two like atoms of a non-metal or metalloid to those atoms.", "Electrons between the atoms, as in an electride, count as an atom's unless the density has a maximum there.", "The values leave out spin–orbit coupling.", "The remaining notes are on the crystal's structure and ground state.", "r²SCAN can give a metal moments that are too large, or that the real one lacks, and can choose the wrong order."], "caution": "The crystal's structure or ground state is in some doubt; see the notes after the results.", "values": {"mean_charges_e": {"Hf": 0.31, "Ti": 0.77, "In": -0.99}, "charges_of_unlike_sites_e": {"In1": -0.85, "In2": -0.92, "In3": -1.14}, "mean_basin_volumes_Å3": {"Hf": 20.3, "Ti": 14.5, "In": 25.2}}, "structure": {"cell": {"a": 4.226, "b": 8.6, "c": 12.84}, "sites": [["Hf", "2a", 0, 0, 0], ["Ti", "4h", 0, 0.2526, 0.5], ["Ti", "8l", 0, 0.2493, 0.1669], ["In", "2d", 0.5, 0, 0.5], ["In", "4i", 0, 0, 0.332], ["In", "4j", 0.5, 0, 0.1641]], "relaxed_in": "r²SCAN", "starting_structure": "a calculated one from the Alexandria database"}, "ground_state": {"method": "r²SCAN", "program": "our DFT code", "energy_above_hull_meV_per_atom": 35, "magnetic_order": "antiferromagnetic", "kind_of_order_is_decided_in_this_method": false}, "notes_on_the_results": {"notes": ["The remaining notes are on the crystal's structure and ground state.", "The magnetic order is undecided, since the lowest states are too close to rank with confidence.", "In its magnetic order, a distortion shifts atoms by up to 0.02 Å, which is averaged out in the structure that is given."]}, "run_times": {"this_property": ["Our DFT code, r²SCAN single point with Bader charges (12 atoms, 400 k-points, spin-polarised): 3.1 min on 16 vCPUs (AMD EPYC)."]}}